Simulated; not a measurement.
{"formula": "Ti4W2C3P3", "space_group": "C2/c", "property": "optical response and colour of a metal", "method": {"name": "r²SCAN", "program": "dft", "known_error": "In our tests on 21 metals, its reflectance near 633 nm missed the measured one by 4 percentage points in the median, but by 19 to 28 in copper, TiN and AuAl₂, and in an earlier test by 38 in VN."}, "notes": ["The spectrum is that of independent particles, without local fields or spin–orbit coupling. The free electrons' damping isn't calculated, but taken as 0.1 eV. The transitions between bands are smeared by 0.1 eV, and their lifetimes, which would smooth peaks and dips, are left out.", "A reflectance is a flat surface's at normal incidence, and the colour is that of its mirror reflection in daylight. They and ε are means over polarisations. The film is free-standing and has that mean ε, and the sunlight is AM1.5G. The sphere is far smaller than the wavelength, and a value for a range is a mean over photon energy.", "The lowest plasmon is taken as the first energy at which ε₁ rises through zero with an ε₂ under 2, or under 5 if that zero is sharp. The strongest peak of energy loss can lie far higher. Over 8 eV ε₁ often grazes zero, so the plasmon can be many eV wide, and another zero could have counted. Its energy hasn't been tested against measurement."], "structure": {"cell": {"a": 9.584, "b": 5.55, "c": 11.701, "beta": 105.86}, "sites": [["Ti", "8f", 0.1172, 0.0807, 0.102], ["Ti", "8f", 0.2146, 0.085, 0.398], ["W", "8f", 0.0539, 0.4144, 0.905], ["C", "4c", 0.25, 0.25, 0], ["C", "8f", 0.0845, 0.2462, 0.4999], ["P", "4e", 0, 0.9152, 0.25], ["P", "8f", 0.1662, 0.4172, 0.2504]], "relaxed_in": "r²SCAN", "starting_structure": "a calculated one from the Open Quantum Materials Database"}, "values": {"unscreened_plasma_energy_of_free_electrons_eV": 3.0, "least_unscreened_plasma_energy_over_polarisations_eV": 2.72, "polarisation_of_plasmon_and_onset": "in the direction in which the crystal conducts best", "lowest_plasmon_eV": 22.13, "interband_onset_eV": null, "reflectance_percent": {"450 nm": 48, "550 nm": 50, "633 nm": 52, "650 nm": 52}, "permittivity_at_633_nm": {"ε1": 4.0, "ε2": 22}, "interband_ε2": {"0.5 eV": 51, "0.75 eV": 40, "1 eV": 34, "1.25 eV": 31, "1.5 eV": 26, "2 eV": 21, "3 eV": 15, "5 eV": 11}, "colour_CIELAB": {"L*": 76, "a*": 0, "b*": 2, "C*": 2}, "sunlight_absorbed_by_an_opaque_piece_percent": 46, "daylight_through_a_10_nm_film_percent": 23, "width_of_hyperbolic_range_eV": 0.0, "absorption_of_a_small_sphere_in_water_um2_per_um3": {"400 to 700 nm": 12, "700 to 1350 nm": 4.8}, "mean_interband_ε2_from_800_to_2500_nm": 35}, "ground_state": {"method": "r²SCAN", "program": "dft", "energy_above_hull_meV_per_atom": 0, "magnetic_order": "none"}, "notes_on_the_results": {"notes": ["The free electrons' plasma energy is 3.00 eV (3.2 nearly perpendicular to the bc plane, 3.1 along b and 2.7 at 7° from c). The plasmon is given for light polarised in the direction in which the crystal conducts best. That polarisation's ε₁ first rises through zero at 0.69 eV, but with an ε₂ of 34 that is too damped to count as a plasmon. The lowest zero that is sharp, or has little loss, is the plasmon at 22.13 eV.", "For light polarised in the direction in which the crystal conducts best, the ε₂ of the transitions between bands is already over 1 at 0.3 eV, the lowest energy that is looked at, so no onset is given. A clear window, in which it stays under 1 just above the plasmon, is looked for only where the plasmon lies under 5 eV.", "At 633 nm, by axis, ε is 0.60 + 28i perpendicular to the ab plane, 5.0 + 18i along a and 6.5 + 18i along b. Depending on the polarisation, the reflectance runs from 48 to 59%, a contrast of 11 points.", "The absorption of a small sphere of it in water has no strong, clear peak between 0.5 and 5 eV, but rises to 43 μm² per μm³ by 5 eV. The sphere's plasmon needs ε₁ near −3.5 and a small ε₂.", "From 2.09 eV to 5.89 eV, ε₁ is negative for one polarisation and positive for another, and that is the widest of several such stretches. But to count as hyperbolic it has to be larger in size than ε₂ in both, and no such range is 0.05 eV wide. Within that stretch it comes nearest at 2.52 eV, where ε is −4.0 + 21i perpendicular to the ab plane and 7.1 + 16i along a."]}, "run_times": {"this_property": ["r²SCAN single point with independent-particle optics (24 atoms, 200 k-points, 260 bands, k·p interpolation between the k-points): 1.8 min on 16 vCPUs (AMD EPYC)."]}}